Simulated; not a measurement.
{"title": "Solution and diffusion of O in amorphous Al₆₀Ti₄₀", "host": "amorphous Al₆₀Ti₄₀", "guest": "O", "method": "Plane-wave PAW DFT in VASP 6.6.1, as means over periodic cells of 100 to 120 atoms that learned potentials quenched. The learned potential PET-MAD-S 1.6 mapped the guest's sites and hops. r²SCAN chose among them, and relaxed the lowest site and the highest saddle. PBEsol and RPBE are single points on those structures, scaled to their own volumes of the host, and may themselves prefer others. The searches, relaxations and vibrations used 400 eV, the k-point (¼, ¼, ¼), Gaussian smearing of 0.15 eV and, for most elements, cheaper PAW files. The final single points used 500 eV, a shifted 2×2×2 mesh and smearing of 0.1 eV, extrapolated to none, with the files O_GW_new, Al, Ti_sv. Atoms were moved without spin. r²SCAN's final run was repeated from starting moments for the glass alone, and for another structure if that or a rough test of its own gained over 0.01 eV. The lower counts, and the other methods have no spin. r²SCAN favours moments, so a few μB in a cell needn't mean that the real glass is magnetic. The potential's own forces on the glass alone were subtracted from it, and we added weak springs against the glass's rearrangements, which it puts too low. Sites and tops were ranked by DFT's single points, less the potential's estimate of their further relaxation, and it also chose the steps of DFT's relaxations. The highest saddle was converged on DFT's forces, has a negative curvature along its mode, and was relaxed to both sides. The energies of the other sites and tops are r²SCAN's single points at structures that the potential relaxed, and so are too high, and can lie over the converged saddle. The chain's neighbours and jumps are all the potential's, and its sample of places is spread evenly over the potential's ranking.", "lab_check": "This sort of case hasn't been checked against measurements. For H in metallic glasses, the same calculation mostly gave barriers that were too high, by 30 to 80%, and too low a D.", "known_errors": "Six cells with H, O or F were repeated in r²SCAN in four ways: on a 3×3×3 mesh, at 600 eV with more exact PAW files, relaxed on the final settings, and in a second program (our DFT code). The activation energy of diffusion moved by at most 0.08 eV or 6%, and the solution energy by at most 0.03 eV or 14% for H, and 0.11 eV or 3% for O and F. The search can err by more. A harder map, from another seed, changed neither energy in three cells with H. In six with O or F it left the solution energy alone, and changed the activation energy by −7 to +3%, or once by −13% through a fall of the glass's own. In three with Cl it moved the solution energy by −0.9 to +0.2 eV (up to 70%), and the activation energy by −8 to +39%. Relaxing four more sites in DFT gave a lower total energy in 2 of 12 cells with O or F, by 8 and 24% of the activation energy, perhaps through falls of the glass's own. No other guest had these tests. They came before a further search, with the guest in each host atom's place, which a cell names if it had it. Between the cells of one glass, the activation energy of diffusion has a standard deviation of about 15%. The solution energy's is 0.06 eV for H in alloys and 0.2 eV in nitrides and carbides (of a typical 0.4 eV), 0.2 to 0.3 eV for N, O and F (about 10%), 0.3 to 0.4 eV for B, C and Cl (35 to 50%), and 0.2, 0.45 and 0.7 eV for He, S and Ar (about 20%). Br's is 0.7 eV, as large as its typical value. A smaller difference between two hosts may be chance.", "the_host": {"cells": "3 periodic cells with no surface, chosen from four or five for a low energy and no strong Bragg peak, though so small a cell can be partly ordered or demixed. Learned potentials quenched them from the melt (PET-MAD-S 1.6 at about 60 and 700 K/ps). The learned PET-MAD-S 1.6 annealed each briefly and kept whichever of 630 or more local disturbances, swaps of unlike atoms among them, lowered it, and r²SCAN relaxed it to about zero stress, in our DFT code, which also gave its density and modulus. Such a glass can still settle further, and a deposited film can be more porous, less pure or crystalline.", "atoms_in_a_cell": {"Al": 60, "Ti": 40}, "density_g_cm3": 3.57, "rough_bulk_modulus_GPa": 110.0}, "definitions": "The guest is one added, neutral atom in a cell of fixed size. No atom is taken out, so a slow reaction with the film could end lower. Its solution energy is that of the lowest site found, over the glass and one atom's share of triplet O₂ gas, in the same method. The activation energy of permeation is that of the highest saddle on the lowest chain of hops found that repeats without end, in whichever direction is easiest, from the same zero, and can be negative. That of diffusion is the difference of the two. Both are for a dilute guest that has found the lowest site, with no pores, surfaces or other guests, and none of the three includes vibrations. A chain restores the glass once in each period, so any easier way that leaves it changed, as by trading places with its atoms, is missed. Sites at which the potential shows that the glass has had a fall of its own aren't used. Where DFT still finds that the glass's moves at the site or the saddle lower it without the guest, that energy counts from the lower glass. The guest's own damage can hide such a fall, and none is taken out of the total energies of the chain and the other places. Vibrations are the guest's own, harmonic, with the host held, and at the saddle the two highest count. All three can be real there, since the unstable mode also moves the host. A zero-point term is to be added to its energy. D can be off by several orders of magnitude, and by most when cold. It's the chain's mean squared jump times the quantum harmonic rate from the lowest site over the highest saddle, with no tunnelling, no other sites filled and no other saddles. Its mean over the cells is geometric. A partial volume comes from the rise in pressure and the host's rough bulk modulus, and so does the estimated change at a relaxed volume, which isn't included in any value. Neighbours are at most 15% farther than the nearest atom, or 28% once each distance is divided by the sum of the two covalent radii. atoms_near gives the x, y and z from the guest, in Å, of the atoms within 3.4 Å. Charges are Bader's.", "means_over_the_cells": {"solution_energy_eV": {"r²SCAN": -4.9, "PBEsol": -4.84, "RPBE": -4.18}, "activation_energy_of_permeation_eV": {"r²SCAN": -3.09, "PBEsol": -3.03, "RPBE": -2.5}, "activation_energy_of_diffusion_eV": {"r²SCAN": 1.81, "PBEsol": 1.82, "RPBE": 1.68}, "zero-point_terms_eV": {"r²SCAN": {"solution_energy": 0.03, "activation_energy_of_permeation": 0.01, "activation_energy_of_diffusion": -0.02}}, "log10_of_D_in_m²_per_s": {"25 °C": {"r²SCAN": -37.2, "PBEsol": -37.2, "RPBE": -34.9, "spread": 2.4}, "100 °C": {"r²SCAN": -31.1, "PBEsol": -31.1, "RPBE": -29.2, "spread": 1.9}, "400 °C": {"r²SCAN": -20.2, "PBEsol": -20.2, "RPBE": -19.1, "spread": 1.0}}, "log10_of_the_ideal_gas's_pressure_in_bar_that_half_fills_the_lowest_site": {"25 °C": {"r²SCAN": -155.8, "PBEsol": -153.9, "RPBE": -131.3, "spread": 24.5}, "100 °C": {"r²SCAN": -122.6, "PBEsol": -121.0, "RPBE": -103.0, "spread": 19.6}, "400 °C": {"r²SCAN": -63.8, "PBEsol": -62.9, "RPBE": -52.9, "spread": 10.8}}}, "methods_agree_on_the_sign_of": {"solution_energy": true, "activation_energy_of_permeation": true}, "methods'_spread_as_a_%_of_the_activation_energy_of_diffusion": 8, "by_cell": {"cell 1": {"search": "On the potential, 220 starts, 100 shakes of the lower sites and 630 rough paths gave sites at 189 places over 1 Å apart, and 59 saddles. No saddles were found to join 8 of the paths that were refined, which count by their highest points. In its further search for the lowest site, 500 starts had the guest in a host atom's place, and that atom in a hole beside it.", "solution_energy_eV": {"r²SCAN": -4.95, "PBEsol": -4.77, "RPBE": -4.13}, "activation_energy_of_permeation_eV": {"r²SCAN": -3.34, "PBEsol": -3.17, "RPBE": -2.66}, "activation_energy_of_diffusion_eV": {"r²SCAN": 1.61, "PBEsol": 1.6, "RPBE": 1.47}, "r²SCAN": {"lowest_site": {"neighbours_Å": "Ti 1.95, Ti 1.95, Ti 1.98, Ti 2.16, Ti 2.19", "cell's_moment_μB": {"with_the_guest": 6.95, "glass_alone": 6.21}, "wavenumbers_per_cm": "332, 466, 570", "partial_volume_Å³": 6.7, "estimated_change_at_a_relaxed_volume_eV": -0.02, "host's_largest_move_Å": "Ti 0.73", "without_the_guest": "the glass relaxes back", "atoms_near": "Ti 0.69 0.46 1.76; Ti 0.05 -1.94 0.22; Ti -0.48 1.79 -0.69; Ti 1.99 0.31 -0.79; Ti -2.11 -0.08 0.58; Al 1.36 -1.63 -2.41; Al -1.38 2.17 1.98; Al 0.70 1.31 -2.95; Ti -1.14 -0.74 -3.10"}, "highest_saddle": {"neighbours_Å": "Al 1.83, Al 1.86, Ti 1.96, Ti 2.47", "charge_e": -1.66, "cell's_moment_μB": {"with_the_guest": 7.93, "glass_alone": 6.21}, "wavenumbers_per_cm": "100i, 423, 587", "partial_volume_Å³": 7.3, "estimated_change_at_a_relaxed_volume_eV": -0.02, "host's_largest_move_Å": "Al 0.56", "without_the_guest": "the glass relaxes back", "atoms_near": "Al -1.01 -0.08 1.53; Al -0.89 0.03 -1.64; Ti 1.65 0.87 -0.59; Ti -0.79 2.34 0.12; Ti 1.58 -1.85 1.25; Ti 0.22 -2.57 -1.13; Al 1.21 -0.84 -2.94; Al 1.84 0.57 2.75"}, "total_energies_over_the_lowest_site's_on_the_searches'_settings_eV": {"an_even_sample_of_the_places": [["1 Al, 4 Ti", 0.86], ["1 Al, 3 Ti", 1.2], ["1 Al, 3 Ti", 1.29], ["2 Al, 3 Ti", 1.32], ["2 Al, 3 Ti", 1.52], ["2 Al, 3 Ti", 1.59], ["2 Al, 2 Ti", 1.62], ["2 Al, 2 Ti", 1.81], ["1 Al, 3 Ti", 1.96], ["2 Al, 2 Ti", 2.22]], "one_period_of_the_chain": [{"from": "1 Al, 3 Ti", "site_eV": 1.11, "jump_Å": 1.5, "through": "2 Al, 1 Ti", "converged_saddle_eV": 1.71}, {"from": "2 Al, 2 Ti", "site_eV": 1.79, "jump_Å": 1.9, "through": "2 Al, 3 Ti", "top_eV": 1.77}, {"from": "2 Al, 3 Ti", "site_eV": 1.13, "jump_Å": 0.8, "through": "1 Al, 3 Ti", "top_eV": 1.16}, {"from": "1 Al, 3 Ti", "site_eV": 1.08, "jump_Å": 1.3, "through": "1 Al, 3 Ti", "top_eV": 1.36}, {"from": "1 Al, 4 Ti", "site_eV": 0.95, "jump_Å": 1.7, "through": "2 Al, 2 Ti", "top_eV": 1.76}, {"from": "2 Al, 3 Ti", "site_eV": 1.26, "jump_Å": 0.7, "saddle": "none on the potential"}, {"from": "2 Al, 2 Ti", "site_eV": 1.07, "jump_Å": 0.9, "through": "2 Al, 2 Ti", "top_eV": 1.44}, {"from": "2 Al, 3 Ti", "site_eV": 1.37, "jump_Å": 1.6, "through": "2 Al, 2 Ti", "top_eV": 1.71}, {"from": "2 Al, 2 Ti", "site_eV": 1.4, "jump_Å": 2.7, "through": "3 Al, 1 Ti", "top_eV": 1.71}, {"from": "2 Al, 3 Ti", "site_eV": 1.0, "jump_Å": 1.4, "through": "1 Al, 3 Ti", "top_eV": 1.02}, {"from": "4 Ti", "site_eV": 0.34, "jump_Å": 1.8, "through": "3 Ti", "top_eV": 0.96}, {"from": "1 Al, 4 Ti", "site_eV": 0.34, "jump_Å": 1.4, "through": "1 Al, 3 Ti", "top_eV": 1.11}, {"from": "1 Al, 3 Ti", "site_eV": 1.01, "jump_Å": 2.2, "through": "1 Al, 3 Ti", "top_eV": 1.73}]}}}, "cell 2": {"search": "On the potential, 220 starts, 100 shakes of the lower sites and 404 rough paths gave sites at 175 places over 1 Å apart, and 70 saddles. No saddles were found to join 1 of the paths that were refined, which count by their highest points. In its further search for the lowest site, 500 starts had the guest in a host atom's place, and that atom in a hole beside it.", "solution_energy_eV": {"r²SCAN": -4.77, "PBEsol": -4.74, "RPBE": -4.09}, "activation_energy_of_permeation_eV": {"r²SCAN": -2.94, "PBEsol": -2.96, "RPBE": -2.4}, "activation_energy_of_diffusion_eV": {"r²SCAN": 1.83, "PBEsol": 1.78, "RPBE": 1.69}, "r²SCAN": {"lowest_site": {"neighbours_Å": "Ti 1.96, Ti 1.96, Ti 1.98, Ti 1.99", "charge_e": -1.36, "cell's_moment_μB": {"with_the_guest": 3.93, "glass_alone": 5.43}, "wavenumbers_per_cm": "382, 432, 544", "partial_volume_Å³": 6.9, "estimated_change_at_a_relaxed_volume_eV": -0.01, "host's_largest_move_Å": "Al 0.34", "without_the_guest": "the glass relaxes back", "atoms_near": "Ti 1.29 -1.10 0.98; Ti -0.66 -1.48 -1.12; Ti -1.51 -0.17 1.27; Ti 0.81 1.79 0.31; Al -1.68 1.85 -1.10; Al 1.42 0.61 -2.41; Al 0.43 1.19 2.85; Al 3.28 0.28 -0.69"}, "highest_saddle": {"neighbours_Å": "Al 1.89, Ti 2.00, Ti 2.00, Al 2.04", "cell's_moment_μB": {"with_the_guest": 5.18, "glass_alone": 5.43}, "wavenumbers_per_cm": "56i, 375, 513", "partial_volume_Å³": 6.8, "estimated_change_at_a_relaxed_volume_eV": -0.01, "host's_largest_move_Å": "Ti 0.42", "without_the_guest": "the glass relaxes back", "atoms_near": "Al 0.88 -1.50 -0.73; Ti -1.75 -0.77 -0.58; Ti 1.40 1.33 0.53; Al -0.68 0.28 1.90; Al -0.34 1.17 -2.27; Al -1.43 2.40 -0.04; Ti 1.97 -1.48 2.21; Al 3.31 -0.50 -0.10"}, "total_energies_over_the_lowest_site's_on_the_searches'_settings_eV": {"an_even_sample_of_the_places": [["4 Ti", 0.79], ["2 Al, 2 Ti", 1.0], ["2 Al, 3 Ti", 1.16], ["2 Al, 3 Ti", 1.27], ["2 Al, 2 Ti", 1.4], ["3 Al, 3 Ti", 1.34], ["2 Al, 2 Ti", 1.44], ["2 Al, 3 Ti", 1.54], ["2 Al, 3 Ti", 1.69], ["2 Al, 3 Ti", 1.7]], "one_period_of_the_chain": [{"from": "2 Al, 2 Ti", "site_eV": 1.26, "jump_Å": 1.9, "through": "2 Al, 2 Ti", "converged_saddle_eV": 1.81}, {"from": "2 Al, 4 Ti", "site_eV": 1.11, "jump_Å": 1.7, "through": "1 Al, 3 Ti", "top_eV": 1.87}, {"from": "2 Al, 3 Ti", "site_eV": 1.48, "jump_Å": 1.1, "through": "1 Al, 3 Ti", "top_eV": 1.62}, {"from": "2 Al, 3 Ti", "site_eV": 1.25, "jump_Å": 1.8, "through": "1 Al, 2 Ti", "top_eV": 1.8}, {"from": "1 Al, 3 Ti", "site_eV": 1.19, "jump_Å": 0.9, "saddle": "none on the potential"}, {"from": "1 Al, 3 Ti", "site_eV": 0.89, "jump_Å": 1.4, "saddle": "none on the potential"}, {"from": "1 Al, 4 Ti", "site_eV": 0.39, "jump_Å": 2.0, "through": "2 Al, 1 Ti", "top_eV": 1.36}, {"from": "2 Al, 2 Ti", "site_eV": 1.38, "jump_Å": 1.0, "through": "3 Al, 2 Ti", "top_eV": 1.48}, {"from": "2 Al, 3 Ti", "site_eV": 1.24, "jump_Å": 1.1, "through": "1 Al, 2 Ti", "top_eV": 1.75}, {"from": "2 Al, 2 Ti", "site_eV": 1.41, "jump_Å": 1.4, "through": "2 Al, 2 Ti", "top_eV": 1.67}, {"from": "2 Al, 2 Ti", "site_eV": 1.39, "jump_Å": 1.0, "through": "2 Al, 4 Ti", "top_eV": 1.5}, {"from": "2 Al, 3 Ti", "site_eV": 1.53, "jump_Å": 1.1, "through": "2 Al, 3 Ti", "top_eV": 1.59}, {"from": "1 Al, 4 Ti", "site_eV": 1.27, "jump_Å": 1.1, "through": "1 Al, 3 Ti", "top_eV": 1.58}, {"from": "3 Al, 3 Ti", "site_eV": 1.34, "jump_Å": 2.0, "through": "1 Al, 3 Ti", "top_eV": 1.75}, {"from": "1 Al, 3 Ti", "site_eV": 0.95, "jump_Å": 1.3, "through": "2 Al, 2 Ti", "top_eV": 1.74}, {"from": "2 Al, 2 Ti", "site_eV": 1.65, "jump_Å": 1.2, "through": "2 Al, 2 Ti", "top_eV": 1.68}, {"from": "3 Al, 2 Ti", "site_eV": 1.25, "jump_Å": 2.0, "through": "2 Al, 2 Ti", "top_eV": 1.78}, {"from": "1 Al, 3 Ti", "site_eV": 1.32, "jump_Å": 1.8, "through": "1 Al, 2 Ti", "top_eV": 1.69}, {"from": "2 Al, 2 Ti", "site_eV": 0.95, "jump_Å": 2.0, "through": "1 Al, 3 Ti", "top_eV": 1.82}, {"from": "2 Al, 2 Ti", "site_eV": 1.48, "jump_Å": 1.3, "through": "2 Al, 1 Ti", "top_eV": 1.43}]}}}, "cell 3": {"search": "On the potential, 220 starts, 100 shakes of the lower sites and 325 rough paths gave sites at 176 places over 1 Å apart, and 64 saddles. No saddles were found to join 1 of the paths that were refined, which count by their highest points. In its further search for the lowest site, 500 starts had the guest in a host atom's place, and that atom in a hole beside it.", "solution_energy_eV": {"r²SCAN": -4.99, "PBEsol": -5.02, "RPBE": -4.31}, "activation_energy_of_permeation_eV": {"r²SCAN": -2.98, "PBEsol": -2.96, "RPBE": -2.44}, "activation_energy_of_diffusion_eV": {"r²SCAN": 2.01, "PBEsol": 2.07, "RPBE": 1.87}, "r²SCAN": {"lowest_site": {"neighbours_Å": "Ti 1.95, Ti 1.99, Ti 2.08, Ti 2.14, Ti 2.20", "cell's_moment_μB": {"with_the_guest": 2.87, "glass_alone": 5.04}, "wavenumbers_per_cm": "325, 382, 574", "partial_volume_Å³": 2.9, "estimated_change_at_a_relaxed_volume_eV": 0.0, "host's_largest_move_Å": "Al 0.42", "without_the_guest": "the glass relaxes back", "atoms_near": "Ti 0.83 -1.08 -1.39; Ti -0.49 1.15 1.54; Ti -1.30 1.00 -1.29; Ti -0.85 -1.76 0.86; Ti 1.91 1.09 -0.11; Al 1.86 -0.90 2.15; Al -3.05 0.25 1.01; Al 1.02 1.42 -2.80"}, "highest_saddle": {"neighbours_Å": "Al 1.83, Ti 1.91, Ti 1.98, Al 2.00", "cell's_moment_μB": {"with_the_guest": 5.21, "glass_alone": 5.04}, "wavenumbers_per_cm": "20, 433, 598", "partial_volume_Å³": 9.1, "estimated_change_at_a_relaxed_volume_eV": -0.02, "host's_largest_move_Å": "Ti 0.29", "without_the_guest": "the glass relaxes back", "atoms_near": "Al 1.49 -0.48 -0.95; Ti -0.06 0.90 1.68; Ti -0.99 -1.66 -0.39; Al -0.36 1.78 -0.82; Ti 1.21 -1.39 2.11; Al -2.63 0.58 0.96; Al -1.66 -1.68 2.41"}, "total_energies_over_the_lowest_site's_on_the_searches'_settings_eV": {"an_even_sample_of_the_places": [["2 Al, 3 Ti", 0.91], ["1 Al, 3 Ti", 1.22], ["2 Al, 3 Ti", 1.59], ["1 Al, 3 Ti", 1.62], ["1 Al, 3 Ti", 1.64], ["2 Al, 3 Ti", 1.56], ["2 Al, 3 Ti", 1.79], ["2 Al, 2 Ti", 2.07], ["2 Al, 2 Ti", 2.15], ["2 Al, 2 Ti", 2.52]], "one_period_of_the_chain": [{"from": "2 Al, 3 Ti", "site_eV": 1.45, "jump_Å": 1.9, "through": "2 Al, 2 Ti", "converged_saddle_eV": 2.11}, {"from": "1 Al, 3 Ti", "site_eV": 1.71, "jump_Å": 0.5, "through": "1 Al, 3 Ti", "top_eV": 1.74}, {"from": "1 Al, 3 Ti", "site_eV": 1.72, "jump_Å": 1.2, "through": "1 Al, 3 Ti", "top_eV": 1.75}, {"from": "2 Al, 3 Ti", "site_eV": 1.39, "jump_Å": 0.6, "through": "1 Al, 3 Ti", "top_eV": 1.4}, {"from": "1 Al, 3 Ti", "site_eV": 1.42, "jump_Å": 2.4, "through": "1 Al, 3 Ti", "rough_path's_top_eV": 2.03}, {"from": "2 Al, 4 Ti", "site_eV": 1.43, "jump_Å": 1.5, "through": "1 Al, 3 Ti", "top_eV": 1.69}, {"from": "2 Al, 4 Ti", "site_eV": 1.47, "jump_Å": 2.2, "through": "3 Ti", "top_eV": 2.11}, {"from": "1 Al, 4 Ti", "site_eV": 0.41, "jump_Å": 2.2, "through": "2 Al, 2 Ti", "top_eV": 2.16}, {"from": "2 Al, 2 Ti", "site_eV": 1.79, "jump_Å": 1.5, "through": "2 Al, 2 Ti", "top_eV": 1.82}, {"from": "1 Al, 3 Ti", "site_eV": 1.54, "jump_Å": 2.4, "through": "1 Al, 3 Ti", "top_eV": 1.68}, {"from": "5 Ti", "site_eV": 0.07, "jump_Å": 1.3, "through": "4 Ti", "top_eV": 0.9}, {"from": "1 Al, 4 Ti", "site_eV": 0.86, "jump_Å": 1.5, "through": "1 Al, 3 Ti", "top_eV": 1.29}, {"from": "1 Al, 4 Ti", "site_eV": 1.07, "jump_Å": 0.7, "through": "1 Al, 3 Ti", "top_eV": 1.16}, {"from": "1 Al, 3 Ti", "site_eV": 1.19, "jump_Å": 1.8, "through": "1 Al, 2 Ti", "top_eV": 2.1}, {"from": "1 Al, 3 Ti", "site_eV": 1.22, "jump_Å": 1.4, "through": "1 Al, 3 Ti", "top_eV": 1.35}, {"from": "1 Al, 3 Ti", "site_eV": 1.22, "jump_Å": 2.3, "through": "1 Al, 2 Ti", "top_eV": 1.97}, {"from": "4 Ti", "site_eV": 0.62, "jump_Å": 1.3, "through": "1 Al, 3 Ti", "top_eV": 1.47}, {"from": "1 Al, 3 Ti", "site_eV": 1.44, "jump_Å": 0.5, "through": "1 Al, 3 Ti", "top_eV": 1.42}, {"from": "1 Al, 4 Ti", "site_eV": 1.41, "jump_Å": 0.8, "through": "1 Al, 3 Ti", "top_eV": 1.54}, {"from": "1 Al, 3 Ti", "site_eV": 1.62, "jump_Å": 2.0, "through": "3 Al, 2 Ti", "top_eV": 2.1}, {"from": "1 Al, 3 Ti", "site_eV": 1.44, "jump_Å": 0.3, "through": "1 Al, 3 Ti", "top_eV": 1.54}, {"from": "1 Al, 4 Ti", "site_eV": 1.24, "jump_Å": 1.6, "through": "1 Al, 3 Ti", "top_eV": 1.74}, {"from": "2 Al, 3 Ti", "site_eV": 1.19, "jump_Å": 1.4, "through": "1 Al, 3 Ti", "top_eV": 2.08}, {"from": "2 Al, 2 Ti", "site_eV": 2.04, "jump_Å": 0.4, "saddle": "none on the potential"}, {"from": "2 Al, 2 Ti", "site_eV": 1.86, "jump_Å": 1.2, "through": "2 Al, 2 Ti", "top_eV": 1.88}]}}}}, "run_times": ["r²SCAN relaxation of the glass alone, in VASP, 3 runs (100 atoms): 393 to 714 s each on 16 vCPUs (AMD EPYC, Intel Xeon).", "a map of the guest's sites and hops on the learned potential PET-MAD-S 1.6, 3 runs (101 atoms): 2,474 to 4,859 s each on 32 vCPUs (AMD EPYC, Intel Xeon).", "r²SCAN single points, relaxations and vibrations at the guest's sites, in VASP, 6 runs (101 atoms): 584 to 3,051 s each on 32 vCPUs (AMD EPYC, Intel Xeon).", "final r²SCAN single point without spin, in VASP, 9 runs (100 to 101 atoms): 724 to 1,667 s each on 32 vCPUs (AMD EPYC, Intel Xeon).", "final r²SCAN single point with spin, in VASP, 9 runs (100 to 101 atoms): 2,977 to 7,100 s each on 32 vCPUs (AMD EPYC, Intel Xeon).", "r²SCAN single points with and without spin, in VASP, 6 runs (101 atoms): 945 to 1,137 s each on 16 vCPUs (AMD EPYC, Intel Xeon).", "final PBEsol single point without spin, in VASP, 9 runs (100 to 101 atoms): 270 to 589 s each on 32 vCPUs (AMD EPYC, Intel Xeon).", "final RPBE single point without spin, in VASP, 9 runs (100 to 101 atoms): 318 to 984 s each on 32 vCPUs (AMD EPYC, Intel Xeon).", "r²SCAN relaxation of the glass with its guest taken out, in VASP, 6 runs (100 atoms): 808 to 1,535 s each on 16 vCPUs (AMD EPYC, Intel Xeon).", "r²SCAN single points, saddles and vibrations along the guest's chains of hops, in VASP, 3 runs (101 atoms): 3,990 to 9,042 s each on 32 vCPUs (AMD EPYC).", "the guest in the host's atoms' places, on the learned potential PET-MAD-S 1.6, 3 runs (101 atoms): 638 to 815 s each on 32 vCPUs (AMD EPYC, Intel Xeon).", "r²SCAN single points of the guest's gas or crystal, in VASP (2 atoms): 526 s on 16 vCPUs (AMD EPYC).", "PBEsol single points of the guest's gas or crystal, in VASP (2 atoms): 488 s on 16 vCPUs (AMD EPYC).", "RPBE single points of the guest's gas or crystal, in VASP (2 atoms): 416 s on 16 vCPUs (AMD EPYC)."]}